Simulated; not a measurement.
{"formula": "La3YO6", "space_group": "R-3", "property": "point defect", "of": {"defect": "O vacancy", "site": ["O", "18f", 0.0303, 0.2121, 0.4056]}, "method": {"name": "DD-RSH-CAM supercell at one k-point, with the atoms held where r²SCAN left them after a search in PBEsol, and corrected for its size", "program": "VASP 6.6.1, with our DFT code for the band gap and the permittivities, and pydefect 0.10.1 for the correction", "known_error": "Seven anion vacancies' levels were 0.2 eV from measured ones on average."}, "notes": ["In our tests on nine oxides of Zn, Cd or main-group metals, DD-RSH-CAM's gap was always wider than the measured one, by 0.7 eV on average. So this gap may be too wide, and levels may lie nearer one edge or both than is given.", "The remaining notes are on the crystal's structure and ground state.", "The gap in r²SCAN is typically 20 to 30% too narrow, by our tests."], "caution": "Some of these results are doubtful; see the notes after them.", "values": {"host_band_gap_eV": 6.7, "stable_charges": [2, 1, 0], "further_charges_may_be_stable": true, "transition_levels": [{"charges": "+2/+1", "above_valence_band_eV": 3.83, "below_conduction_band_eV": 2.87}, {"charges": "+1/0", "above_valence_band_eV": 5.04, "below_conduction_band_eV": 1.66}]}, "structure": {"cell": {"a": 10.145, "c": 11.787}, "sites": [["La", "18f", 0.0384, 0.2661, 0.2089], ["Y", "3a", 0, 0, 0], ["Y", "3b", 0, 0, 0.5], ["O", "18f", 0.0274, 0.1845, 0.8776], ["O", "18f", 0.0303, 0.2121, 0.4056]], "relaxed_in": "r²SCAN", "starting_structure": "a calculated one from the Alexandria database"}, "ground_state": {"method": "r²SCAN", "program": "our DFT code", "energy_above_hull_meV_per_atom": 4, "magnetic_order": "none"}, "notes_on_the_results": {"notes": ["Charges from +2 to 0 were calculated, in a supercell of 60 atoms whose images lie 10.1 Å apart. There, at one mean-value k-point, away from Γ, VASP relaxed six defect structures with PBEsol, and then, with r²SCAN, the best at each charge that the defect held. A relaxation stops, often at its first step in the second functional, once it is predicted to gain under 4 meV more in the first or 8 meV in the second, and that gain is counted. One that runs out of steps may have up to 50 meV left. The size correction (after Kumagai and Oba) uses a static permittivity of 14.9 to 16.6 by axis. Of two sites it is on the one that is lowest at a charge of +2, by 0.10 eV in PBEsol. Its other charges were started only there, and on another site its levels may differ.", "VASP then ran DD-RSH-CAM on three of the defect's structures and on the perfect cell, with the atoms held. Those are the states that were stable in r²SCAN or might become so, and the hybrid hasn't tested any other charge. The valence-band top is the perfect cell's highest level, moved by r²SCAN's step from its k-point to the true top, and the gap of 6.7 eV is DD-RSH-CAM's by our DFT code. DD-RSH-CAM's share of exact exchange falls from 100% at short range to 25% at long range, which is the inverse of the crystal's electronic permittivity, and is half way between at 0.4 Å.", "As the Fermi level rises through the gap, the defect's charge goes from +2 to +1, then 0. (+2/+1) lies 3.83 eV above the valence-band top and 2.87 eV below the conduction-band bottom. (+1/0) lies 5.04 eV above the valence-band top and 1.66 eV below the conduction-band bottom. No negative state was found to be stable in the gap.", "Counting from the valence-band top, the study from r²SCAN's energies, in HSE06's gap of 5.4 eV, has (+2/+1) at 2.94 eV; (+1/0) at 4.16 eV. That puts (+2/+1) 2.44 eV and (+1/0) 1.22 eV below HSE06's conduction-band bottom.", "At a charge of +2, its nearest Y (at first 2.30 Å away) moves about 0.25 Å outwards, and its 3 nearest La (at first 2.37 to 2.52 Å away) move about 0.2 Å outwards. At a charge of +1, with one unpaired electron and 76% of the atoms' spin on one Y and three La, its nearest Y (at first 2.30 Å away) moves about 0.15 Å outwards, and its 3 nearest La (at first 2.37 to 2.52 Å away) move about 0.15 Å outwards. At a charge of 0, its nearest Y (at first 2.30 Å away) moves about 0.1 Å outwards, and its 3 nearest La (at first 2.37 to 2.52 Å away) move about 0.1 Å outwards.", "Much of the conduction-band bottom lies on La, whose 4f levels r²SCAN misplaces, so the defect's levels are less sure than usual. No run was made at a negative charge, since the search stops where PBEsol shows no level of the defect's own for more electrons, so such a state isn't ruled out.", "The remaining notes are on the crystal's structure and ground state.", "Learned potentials relaxed some other structures of this formula and put them higher, and DFT didn't calculate them, so one may still be lower."]}, "run_times": {"this_property": ["Our DFT code, r²SCAN DFPT permittivity and Born charges with their ground state (20 atoms, 32 k-points, further k-points of its own for the field's response): 14 s on 16 vCPUs (AMD EPYC).", "Our DFT code, RPA@r²SCAN dielectric matrix at one q-point with its ground state (20 atoms, 4 k-points, 1,461 empty bands, 150 eV screening cutoff): 40 s on 16 vCPUs (Intel Xeon).", "Our DFT code, DD-RSH-CAM single point (20 atoms, 3×3×3 k-mesh): 41 s on 16 vCPUs (AMD EPYC).", "Our DFT code, DD-RSH-CAM's screened stand-in single point with band energies (20 atoms, 3×3×3 k-mesh, bands at 1 k-point): 72 s on 16 vCPUs (AMD EPYC).", "Our DFT code, r²SCAN single point (20 atoms, 32 k-points): 11 s on 4 vCPUs (Intel Xeon 6975P-C).", "Our DFT code, HSE06 single point with band energies (20 atoms, 3×3×3 k-mesh, bands at 1 k-point): 72 s on 16 vCPUs (AMD EPYC).", "Our DFT code, r²SCAN single point with band energies (20 atoms, 54 k-points, bands at 4 k-points): 6 s on 16 vCPUs (AMD EPYC).", "Our DFT code, r²SCAN DFPT Γ-point phonons, permittivity and Born charges with their ground state (20 atoms, 32 k-points, further k-points of its own for the field's response): 32 s on 16 vCPUs (AMD EPYC).", "pydefect, finite-size charge corrections, 8 runs: 2 to 3 s each on 4 vCPUs (AMD EPYC), summing to 21 s.", "Its runs, timed or not, include those on the perfect crystal, and the semilocal search for the defect's structures."]}}